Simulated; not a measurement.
{"material": "CaSi on ZnO(10-10)", "family": "contacts to zinc oxide and gallium oxide", "design": {"semiconductor": "ZnO", "face": "(10-10)", "contact": "CaSi"}, "name": "CaSi on ZnO(10-10)", "semiconductor": "ZnO", "semiconductor_face": "(10-10)", "contact": "CaSi", "contact_structure": "CrB type", "contact_space_group": "Cmcm", "spin": "none, so any magnetic order is left out", "terminating_element": null, "segregated_element": null, "method": "Periodic cells of alternating semiconductor and contact, each with two interfaces and its own orientation of the contact, which takes the strain. The learned potential PET-MAD chose each cell's endings and arrangement. Our DFT code then relaxed all but the semiconductor's middle in r²SCAN (PAW, 480 eV). A barrier joins r²SCAN's Fermi level to the bulk's HSE06 band edges through the electrostatic potential in that middle, with spin–orbit coupling in the valence edge. It and the interface energy are means of the cell's two interfaces. The interface energy is against the bulk semiconductor and the strained contact, whose strain energy is the learned potential's, at the chemical potentials given, which are in the middle of any range that is left free, and against the pure element for any added atoms. That with no reservoir has each cell at the potentials that favour it least, of those that the two crystals allow. A relaxation has settled once its forces are under 0.12 eV/Å and the next step promises under 0.03 eV, or once they are under 0.35 eV/Å and two steps have gained under 0.03 eV.", "check_against_measurements": {"summary": "This method failed its comparison with measurements on such contacts. Against published electron barriers of 28 contacts on ZnO and β-Ga₂O₃, it was 0.57 eV off (root mean square), and 0.28 eV too low on average. The difference between two contacts was 0.75 eV off, which is worse than the 0.25 eV of predicting none, as it makes barriers vary with the metal far more than measured ones do. Compounds and interface energies are unchecked. That comparison came before the search was made to favour stoichiometric faces, and a rerun of most of its cases was still worse than predicting none. The calculated gaps of ZnO and β-Ga₂O₃ are only 2.50 and 4.19 eV, against a measured 3.35 (as quoted in Allen's thesis, University of Canterbury, 2008) and 4.88 (as quoted by Mock et al., Physical Review B 96, 245205, 2017), so hole barriers are probably too low. So these values are this method's, and aren't known to be a real contact's.", "properties": {}}, "notes": ["every interface is clean and at 0 K; the search lets the outer 3 to 4 Å of each crystal mix, which for a reactive metal can take up most or all of the contact, as that may be only 11 Å thick", "the search is short and can miss the lowest arrangement, and the barriers have no image lowering or band bending", "the k-mesh is shifted to leave out the zone's centre, so states at a band's very edge aren't sampled; a negative barrier means that the Fermi level lies in the band, and its size is rough", "VASP supplied the band edges' small steps from the k-mesh to the true extrema, and the spin–orbit shift", "in choosing the cells, any more or less O than a stoichiometric face has was priced at whichever end of the semiconductor's range of chemical potentials favours it least"], "caution": "Some of these results are doubtful; see the notes after them.", "electron_barrier_eV": -0.21, "hole_barrier_eV": 2.71, "hse06_band_gap_eV": 2.5, "interface_energy_J_per_m2": -2.26, "interface_energy_with_no_reservoir_J_per_m2": -0.83, "values_are": "means over the cells", "cells_without_a_result": 0, "barrier_standard_error_eV": 0.19, "barrier_standard_error_is": "from the 0.27 eV by which such a contact's cells usually scatter", "chemical_potentials_against_the_elements_eV": {"Zn": -1.64, "O": -1.64, "Ca": -0.61, "Si": -0.61}, "cells": [{"contact_face": "(110)", "contact_strains_percent": [6.5, -6.5], "area_angstrom2": 67.7, "formula": "Ca25O70Si18Zn66", "electron_barrier_eV": -0.09, "hole_barrier_eV": 2.59, "interface_energy_J_per_m2": -2.15, "rough_electron_barriers_at_the_semiconductors_upper_and_lower_faces_from_the_field_in_its_middle_eV": [-0.4, 0.22], "k_mesh": [4, 2, 1], "largest_force_eV_per_angstrom": 0.078, "relaxation_settled": true, "thickest_mixed_layer_angstrom": 3.9, "contact_atoms": 43, "contact_atoms_over_3.6_angstrom_from_the_semiconductors": 22, "structure_from_the_learned_potential": {"lattice_angstrom": [[3.239, 5.226, 0.0], [-9.716, 5.226, 0.0], [-0.559, 3.809, 39.703]], "species": ["Si", "Si", "Si", "O", "Si", "Si", "Si", "Ca", "O", "Ca", "Ca", "Ca", "O", "O", "O", "Ca", "Ca", "O", "O", "Zn", "Zn", "Zn", "O", "O", "Zn", "Zn", "Zn", "O", "Zn", "Zn", "Zn", "Zn", "O", "O", "O", "O", "Zn", "O", "O", "Zn", "O", "Zn", "Zn", "Zn", "O", "Zn", "O", "Zn", "O", "Zn", "O", "Zn", "O", "Zn", "O", "Zn", "O", "Zn", "O", "Zn", "O", "Zn", "O", "Zn", "O", "Zn", "O", "Zn", "O", "Zn", "O", "Zn", "O", "Zn", "O", "Zn", "O", "Zn", "O", "Zn", "O", "Zn", "O", "Zn", "O", "Zn", "O", "Zn", "O", "Zn", "O", "Zn", "O", "Zn", "O", "Zn", "O", "Zn", "O", "Zn", "O", "Zn", "O", "Zn", "O", "Zn", "O", "Zn", "Zn", "Zn", "O", "Zn", "O", "O", "O", "O", "O", "Zn", "Zn", "Zn", "O", "O", "Zn", "Zn", "Zn", "O", "Zn", "O", "Zn", "O", "O", "Zn", "O", "O", "Zn", "O", "O", "Zn", "Zn", "Ca", "Ca", "Zn", "O", "Zn", "Zn", "Ca", "O", "O", "O", "O", "Ca", "Ca", "Zn", "Ca", "Ca", "Si", "Si", "Si", "Si", "Si", "Si", "Ca", "Ca", "Ca", "Ca", "Ca", "Ca", "Si", "Si", "Si", "Si", "Si", "Si", "Ca", "Ca", "Ca", "Ca", "Ca", "Ca"], "cartesian_positions_angstrom": [[-7.329, 4.751, -14.837], [-0.736, 1.415, -14.763], [-4.014, 2.993, -14.742], [-7.085, 8.5, -14.648], [0.249, 6.147, -14.279], [-3.066, 7.953, -14.224], [-6.313, 9.848, -14.015], [-7.804, 7.435, -12.645], [-6.464, 9.532, -12.395], [-1.355, 3.573, -12.358], [-1.213, 7.065, -11.892], [-4.376, 9.06, -11.781], [-2.498, 5.318, -11.524], [-6.856, 5.822, -11.455], [0.62, 3.308, -11.225], [-4.694, 5.351, -10.897], [1.667, 5.261, -10.725], [-2.049, 2.363, -10.661], [-5.097, 3.218, -10.283], [-7.561, 5.991, -9.621], [-2.14, 5.399, -9.616], [-0.221, 2.607, -9.619], [0.236, 0.633, -9.425], [-0.259, 5.714, -9.375], [-3.377, 2.511, -9.256], [-3.35, 7.824, -9.17], [-5.774, 7.544, -8.982], [-0.037, 3.162, -7.694], [-3.286, 5.269, -7.538], [-9.688, 5.278, -7.537], [-6.463, 5.308, -7.515], [-0.04, 5.156, -7.493], [-3.263, 3.215, -7.47], [-6.442, 8.523, -7.44], [-3.195, 8.54, -7.348], [1.603, 5.816, -6.612], [1.585, 2.638, -6.61], [-4.849, 5.899, -6.534], [-1.631, 5.816, -6.505], [-1.604, 2.585, -6.581], [-8.103, 5.882, -6.518], [-1.595, 7.787, -6.469], [-4.824, 7.893, -6.428], [-1.619, 5.2, -4.64], [-1.613, 3.215, -4.719], [1.621, 5.236, -4.69], [1.61, 3.247, -4.727], [-4.858, 5.234, -4.654], [-4.854, 3.261, -4.651], [-8.1, 5.269, -4.657], [-4.859, 8.513, -4.614], [-3.239, 2.62, -3.74], [0.0, 5.866, -3.74], [0.0, 2.62, -3.74], [0.0, 0.64, -3.74], [-3.239, 7.846, -3.74], [-3.239, 5.866, -3.74], [-6.478, 7.846, -3.74], [-6.478, 5.866, -3.74], [0.0, 5.233, -1.87], [0.0, 3.253, -1.87], [0.0, 0.008, -1.87], [-6.478, 8.479, -1.87], [-3.239, 5.233, -1.87], [-3.239, 3.253, -1.87], [-6.478, 5.233, -1.87], [-3.239, 8.479, -1.87], [-1.619, 2.62, -0.935], [1.619, 5.866, -0.935], [1.619, 2.62, -0.935], [-8.097, 5.866, -0.935], [-4.858, 2.62, -0.935], [-1.619, 5.866, -0.935], [-4.858, 7.846, -0.935], [-4.858, 5.866, -0.935], [1.619, 5.233, 0.935], [1.619, 3.253, 0.935], [-8.097, 5.233, 0.935], [-4.858, 8.479, 0.935], [-1.619, 5.233, 0.935], [-1.619, 3.253, 0.935], [-4.858, 5.233, 0.935], [-4.858, 3.253, 0.935], [0.0, 2.62, 1.87], [0.0, 0.64, 1.87], [-6.478, 7.846, 1.87], [-6.478, 5.866, 1.87], [-3.239, 2.62, 1.87], [0.0, 5.866, 1.87], [-3.239, 7.846, 1.87], [-3.239, 5.866, 1.87], [0.0, 0.008, 3.74], [-6.478, 8.479, 3.74], [-6.478, 5.233, 3.74], [-3.239, 8.479, 3.74], [0.0, 5.233, 3.74], [0.0, 3.253, 3.74], [-3.239, 5.233, 3.74], [-3.239, 3.253, 3.74], [1.622, 2.617, 4.624], [-8.096, 5.872, 4.643], [-4.855, 7.826, 4.641], [-4.854, 5.847, 4.687], [-1.62, 2.64, 4.668], [1.616, 5.888, 4.664], [-4.866, 2.61, 4.666], [-1.62, 5.849, 4.717], [-8.084, 5.172, 6.447], [-4.836, 5.195, 6.524], [1.611, 5.242, 6.497], [1.647, 3.269, 6.494], [-1.636, 5.224, 6.579], [-4.839, 8.433, 6.536], [-4.905, 3.208, 6.588], [-1.632, 3.228, 6.602], [0.031, 0.649, 7.377], [-6.492, 5.817, 7.411], [0.068, 2.619, 7.394], [-6.478, 7.794, 7.398], [-3.286, 2.578, 7.443], [0.016, 5.832, 7.508], [-3.259, 5.81, 7.556], [-3.284, 7.803, 7.55], [-6.339, 10.343, 9.13], [-6.526, 5.213, 9.225], [-6.469, 8.407, 9.256], [0.124, 5.168, 9.357], [0.15, 3.193, 9.344], [-3.379, 5.163, 9.411], [-3.337, 3.142, 9.451], [-3.348, 8.424, 9.484], [-1.569, 2.524, 9.749], [1.774, 5.877, 10.183], [-1.6, 5.635, 10.22], [-1.752, 7.632, 10.268], [-8.075, 5.809, 10.349], [-4.978, 5.732, 10.348], [-7.924, 7.844, 10.447], [-5.005, 7.788, 10.543], [-0.013, 0.54, 11.852], [-6.157, 4.674, 12.025], [-1.609, 5.474, 12.118], [-2.033, 7.667, 12.296], [0.788, 3.419, 12.697], [-6.2, 8.158, 12.705], [-3.18, 2.567, 13.051], [0.092, 5.272, 13.172], [-0.775, 2.296, 13.307], [-2.862, 4.746, 13.36], [-5.941, 6.301, 13.505], [-3.739, 6.781, 13.803], [1.834, 5.748, 14.545], [-5.453, 9.187, 14.943], [-1.267, 4.397, 14.935], [-7.278, 6.615, 15.138], [-3.469, 8.753, 16.478], [-3.21, 1.805, 16.452], [-6.455, 10.334, 16.926], [-2.316, 6.697, 16.889], [0.887, 4.851, 17.155], [-5.648, 8.128, 17.257], [-7.299, 5.786, 18.485], [-0.78, 2.364, 18.309], [-4.088, 4.203, 18.076], [-7.123, 9.413, 19.638], [-0.635, 6.049, 19.408], [-3.809, 7.678, 19.538], [-8.816, 6.866, 20.804], [-2.358, 3.452, 20.664], [-5.553, 5.126, 20.765], [-7.855, 4.758, 21.394], [-1.417, 1.339, 21.288], [-4.625, 3.034, 21.314], [-6.35, 7.436, 22.584], [0.133, 4.027, 22.452], [-3.08, 5.732, 22.538], [-9.427, 5.849, 23.872], [-2.907, 2.323, 23.752], [-6.117, 4.081, 23.894]]}, "structure_relaxed_in_r2scan": {"lattice_angstrom": [[3.239, 5.226, 0.0], [-9.716, 5.226, 0.0], [-0.55, 3.792, 39.695]], "species": ["Si", "Si", "Si", "O", "Si", "Si", "Si", "Ca", "O", "Ca", "Ca", "Ca", "O", "O", "O", "Ca", "Ca", "O", "O", "Zn", "Zn", "Zn", "O", "O", "Zn", "Zn", "Zn", "O", "Zn", "Zn", "Zn", "Zn", "O", "O", "O", "O", "Zn", "O", "O", "Zn", "O", "Zn", "Zn", "Zn", "O", "Zn", "O", "Zn", "O", "Zn", "O", "Zn", "O", "Zn", "O", "Zn", "O", "Zn", "O", "Zn", "O", "Zn", "O", "Zn", "O", "Zn", "O", "Zn", "O", "Zn", "O", "Zn", "O", "Zn", "O", "Zn", "O", "Zn", "O", "Zn", "O", "Zn", "O", "Zn", "O", "Zn", "O", "Zn", "O", "Zn", "O", "Zn", "O", "Zn", "O", "Zn", "O", "Zn", "O", "Zn", "O", "Zn", "O", "Zn", "O", "Zn", "O", "Zn", "Zn", "Zn", "O", "Zn", "O", "O", "O", "O", "O", "Zn", "Zn", "Zn", "O", "O", "Zn", "Zn", "Zn", "O", "Zn", "O", "Zn", "O", "O", "Zn", "O", "O", "Zn", "O", "O", "Zn", "Zn", "Ca", "Ca", "Zn", "O", "Zn", "Zn", "Ca", "O", "O", "O", "O", "Ca", "Ca", "Zn", "Ca", "Ca", "Si", "Si", "Si", "Si", "Si", "Si", "Ca", "Ca", "Ca", "Ca", "Ca", "Ca", "Si", "Si", "Si", "Si", "Si", "Si", "Ca", "Ca", "Ca", "Ca", "Ca", "Ca"], "cartesian_positions_angstrom": [[-7.339, 4.761, -14.845], [-0.737, 1.404, -14.757], [-3.999, 3.009, -14.73], [-7.091, 8.489, -14.635], [0.242, 6.155, -14.273], [-3.045, 7.966, -14.241], [-6.314, 9.852, -14.031], [-7.796, 7.442, -12.65], [-6.468, 9.527, -12.4], [-1.351, 3.573, -12.38], [-1.229, 7.06, -11.902], [-4.373, 9.079, -11.836], [-2.496, 5.315, -11.51], [-6.855, 5.83, -11.433], [0.632, 3.312, -11.212], [-4.692, 5.334, -10.922], [1.681, 5.282, -10.779], [-2.038, 2.386, -10.646], [-5.1, 3.21, -10.266], [-7.566, 5.965, -9.625], [-2.124, 5.385, -9.623], [-0.23, 2.614, -9.624], [0.227, 0.641, -9.425], [-0.256, 5.735, -9.379], [-3.383, 2.539, -9.264], [-3.346, 7.813, -9.164], [-5.756, 7.552, -8.974], [-0.039, 3.172, -7.685], [-3.288, 5.272, -7.556], [-9.687, 5.286, -7.548], [-6.463, 5.324, -7.52], [-0.044, 5.17, -7.51], [-3.267, 3.223, -7.458], [-6.447, 8.532, -7.429], [-3.192, 8.569, -7.338], [1.6, 5.822, -6.609], [1.588, 2.642, -6.622], [-4.845, 5.911, -6.522], [-1.63, 5.821, -6.5], [-1.607, 2.591, -6.593], [-8.108, 5.895, -6.511], [-1.604, 7.791, -6.479], [-4.82, 7.908, -6.437], [-1.621, 5.199, -4.654], [-1.613, 3.214, -4.711], [1.622, 5.236, -4.706], [1.61, 3.25, -4.716], [-4.859, 5.231, -4.672], [-4.854, 3.261, -4.641], [-8.099, 5.269, -4.669], [-4.859, 8.513, -4.605], [-3.239, 2.62, -3.74], [0.0, 5.866, -3.74], [0.0, 2.62, -3.74], [0.0, 0.64, -3.74], [-3.239, 7.846, -3.74], [-3.239, 5.866, -3.74], [-6.478, 7.846, -3.74], [-6.478, 5.866, -3.74], [0.0, 5.233, -1.87], [0.0, 3.253, -1.87], [0.0, 0.008, -1.87], [-6.478, 8.479, -1.87], [-3.239, 5.233, -1.87], [-3.239, 3.253, -1.87], [-6.478, 5.233, -1.87], [-3.239, 8.479, -1.87], [-1.619, 2.62, -0.935], [1.619, 5.866, -0.935], [1.619, 2.62, -0.935], [-8.097, 5.866, -0.935], [-4.858, 2.62, -0.935], [-1.619, 5.866, -0.935], [-4.858, 7.846, -0.935], [-4.858, 5.866, -0.935], [1.619, 5.233, 0.935], [1.619, 3.253, 0.935], [-8.097, 5.233, 0.935], [-4.858, 8.479, 0.935], [-1.619, 5.233, 0.935], [-1.619, 3.253, 0.935], [-4.858, 5.233, 0.935], [-4.858, 3.253, 0.935], [0.0, 2.62, 1.87], [0.0, 0.64, 1.87], [-6.478, 7.846, 1.87], [-6.478, 5.866, 1.87], [-3.239, 2.62, 1.87], [0.0, 5.866, 1.87], [-3.239, 7.846, 1.87], [-3.239, 5.866, 1.87], [0.0, 0.008, 3.74], [-6.478, 8.479, 3.74], [-6.478, 5.233, 3.74], [-3.239, 8.479, 3.74], [0.0, 5.233, 3.74], [0.0, 3.253, 3.74], [-3.239, 5.233, 3.74], [-3.239, 3.253, 3.74], [1.621, 2.616, 4.633], [-8.095, 5.87, 4.637], [-4.853, 7.824, 4.652], [-4.855, 5.846, 4.683], [-1.621, 2.641, 4.684], [1.617, 5.887, 4.656], [-4.865, 2.609, 4.68], [-1.621, 5.85, 4.711], [-8.086, 5.168, 6.451], [-4.836, 5.192, 6.532], [1.61, 5.244, 6.504], [1.646, 3.27, 6.488], [-1.635, 5.225, 6.588], [-4.841, 8.43, 6.534], [-4.911, 3.208, 6.59], [-1.636, 3.231, 6.602], [0.034, 0.648, 7.371], [-6.494, 5.813, 7.408], [0.071, 2.622, 7.412], [-6.483, 7.788, 7.41], [-3.291, 2.58, 7.464], [0.015, 5.834, 7.508], [-3.262, 5.812, 7.556], [-3.292, 7.801, 7.571], [-6.344, 10.352, 9.139], [-6.531, 5.217, 9.235], [-6.475, 8.414, 9.25], [0.127, 5.166, 9.374], [0.142, 3.197, 9.338], [-3.382, 5.153, 9.424], [-3.34, 3.134, 9.454], [-3.354, 8.424, 9.491], [-1.569, 2.529, 9.79], [1.78, 5.88, 10.184], [-1.605, 5.625, 10.226], [-1.759, 7.617, 10.28], [-8.087, 5.813, 10.334], [-4.983, 5.726, 10.352], [-7.933, 7.856, 10.457], [-5.023, 7.777, 10.546], [-0.006, 0.548, 11.869], [-6.157, 4.65, 12.043], [-1.604, 5.485, 12.138], [-2.032, 7.651, 12.294], [0.79, 3.414, 12.714], [-6.258, 8.134, 12.71], [-3.192, 2.576, 13.109], [0.099, 5.281, 13.174], [-0.795, 2.296, 13.282], [-2.857, 4.753, 13.387], [-5.937, 6.286, 13.486], [-3.751, 6.759, 13.847], [1.832, 5.753, 14.546], [-5.464, 9.209, 14.917], [-1.247, 4.375, 14.941], [-7.272, 6.588, 15.127], [-3.466, 8.763, 16.484], [-3.196, 1.811, 16.475], [-6.437, 10.352, 16.93], [-2.309, 6.714, 16.887], [0.914, 4.875, 17.157], [-5.667, 8.128, 17.217], [-7.278, 5.809, 18.484], [-0.759, 2.386, 18.304], [-4.062, 4.234, 18.012], [-7.115, 9.43, 19.652], [-0.633, 6.068, 19.396], [-3.808, 7.692, 19.509], [-8.8, 6.901, 20.805], [-2.355, 3.458, 20.658], [-5.529, 5.145, 20.769], [-7.83, 4.803, 21.383], [-1.399, 1.366, 21.277], [-4.608, 3.064, 21.33], [-6.344, 7.44, 22.603], [0.16, 4.05, 22.476], [-3.053, 5.724, 22.567], [-9.42, 5.846, 23.888], [-2.896, 2.312, 23.771], [-6.118, 4.082, 23.896]]}}, {"contact_face": "(001)", "contact_strains_percent": [-2.3, -5.0], "area_angstrom2": 67.7, "formula": "Ca21O69Si18Zn62", "electron_barrier_eV": -0.32, "hole_barrier_eV": 2.82, "interface_energy_J_per_m2": -2.36, "rough_electron_barriers_at_the_semiconductors_upper_and_lower_faces_from_the_field_in_its_middle_eV": [-0.39, -0.25], "k_mesh": [4, 4, 1], "largest_force_eV_per_angstrom": 0.101, "relaxation_settled": true, "thickest_mixed_layer_angstrom": 2.1, "contact_atoms": 39, "contact_atoms_over_3.6_angstrom_from_the_semiconductors": 16, "structure_from_the_learned_potential": {"lattice_angstrom": [[6.478, 5.226, 0.0], [-6.478, 5.226, 0.0], [-0.143, -4.149, 35.604]], "species": ["Si", "Si", "Si", "Ca", "Ca", "Ca", "O", "Ca", "Si", "Zn", "Zn", "O", "O", "Ca", "O", "O", "O", "O", "Zn", "O", "O", "Ca", "Zn", "Zn", "O", "Zn", "Zn", "O", "O", "Zn", "Zn", "O", "O", "O", "O", "O", "Zn", "Zn", "Zn", "Zn", "Zn", "O", "Zn", "O", "Zn", "O", "Zn", "O", "Zn", "O", "Zn", "O", "Zn", "O", "Zn", "O", "Zn", "O", "Zn", "O", "Zn", "O", "Zn", "O", "Zn", "O", "Zn", "O", "Zn", "O", "Zn", "O", "Zn", "O", "Zn", "O", "Zn", "O", "Zn", "O", "Zn", "O", "Zn", "O", "Zn", "O", "Zn", "O", "Zn", "O", "Zn", "O", "Zn", "O", "Zn", "O", "Zn", "O", "Zn", "O", "Zn", "O", "Zn", "O", "Zn", "Zn", "Zn", "Zn", "O", "O", "O", "O", "O", "Zn", "Zn", "Zn", "Zn", "O", "O", "O", "Zn", "Zn", "O", "Zn", "O", "Zn", "O", "O", "Zn", "Zn", "O", "O", "O", "O", "Zn", "Zn", "Ca", "Ca", "O", "Ca", "Si", "Zn", "O", "O", "O", "Si", "Ca", "Ca", "Si", "Ca", "Si", "Si", "Ca", "Ca", "Ca", "Si", "Si", "Si", "Si", "Si", "Si", "Ca", "Ca", "Ca", "Ca", "Ca", "Ca", "Si", "Si", "Si"], "cartesian_positions_angstrom": [[-1.768, 5.544, -13.007], [2.567, 5.493, -12.911], [0.348, 0.375, -12.843], [2.712, 2.561, -12.679], [-1.643, 2.647, -12.678], [0.384, 7.739, -12.458], [0.229, 3.267, -11.07], [-3.894, 4.603, -10.908], [0.591, 1.699, -10.804], [1.349, 5.111, -10.729], [-1.455, 6.149, -10.74], [-2.519, 2.668, -10.737], [-4.282, 6.941, -10.642], [4.583, 5.157, -10.625], [1.223, 8.202, -10.445], [-1.704, 8.144, -10.383], [-0.139, 0.984, -9.523], [0.005, 5.741, -9.407], [2.67, 7.331, -9.411], [2.818, 5.394, -9.346], [-2.666, 5.473, -9.26], [-1.185, 3.582, -9.251], [-0.131, 7.809, -9.191], [-3.153, 7.488, -9.151], [-3.215, 3.083, -7.656], [0.002, 0.104, -7.596], [3.189, 5.091, -7.458], [3.228, 3.1, -7.45], [-0.014, 8.549, -7.445], [-3.197, 5.113, -7.415], [0.075, 5.288, -7.384], [-0.05, 3.306, -7.343], [4.839, 5.791, -6.62], [-4.846, 5.81, -6.624], [-1.599, 5.846, -6.505], [1.669, 5.894, -6.498], [1.651, 7.874, -6.541], [1.547, 2.584, -6.53], [-1.606, 7.821, -6.471], [-1.65, 2.535, -6.481], [1.621, 5.217, -4.631], [1.622, 3.236, -4.68], [-1.616, 5.216, -4.631], [-1.635, 3.234, -4.673], [4.859, 5.241, -4.672], [-1.617, 8.493, -4.658], [-4.861, 5.246, -4.673], [1.626, 8.492, -4.696], [0.0, 2.62, -3.74], [0.0, 0.64, -3.74], [-3.239, 2.62, -3.74], [3.239, 5.866, -3.74], [3.239, 2.62, -3.74], [-3.239, 5.866, -3.74], [0.0, 7.846, -3.74], [0.0, 5.866, -3.74], [3.239, 5.233, -1.87], [3.239, 3.253, -1.87], [0.0, 5.233, -1.87], [0.0, 3.253, -1.87], [0.0, 0.008, -1.87], [0.0, 8.479, -1.87], [-3.239, 5.233, -1.87], [-3.239, 3.253, -1.87], [1.619, 2.62, -0.935], [-4.858, 5.866, -0.935], [-1.619, 2.62, -0.935], [4.858, 5.866, -0.935], [-1.619, 7.846, -0.935], [-1.619, 5.866, -0.935], [1.619, 7.846, -0.935], [1.619, 5.866, -0.935], [4.858, 5.233, 0.935], [-1.619, 8.479, 0.935], [1.619, 5.233, 0.935], [1.619, 3.253, 0.935], [-4.858, 5.233, 0.935], [1.619, 8.479, 0.935], [-1.619, 5.233, 0.935], [-1.619, 3.253, 0.935], [3.239, 2.62, 1.87], [-3.239, 5.866, 1.87], [0.0, 2.62, 1.87], [0.0, 0.64, 1.87], [0.0, 7.846, 1.87], [0.0, 5.866, 1.87], [-3.239, 2.62, 1.87], [3.239, 5.866, 1.87], [0.0, 0.008, 3.74], [0.0, 8.479, 3.74], [3.239, 5.233, 3.74], [3.239, 3.253, 3.74], [-3.239, 5.233, 3.74], [-3.239, 3.253, 3.74], [0.0, 5.233, 3.74], [0.0, 3.253, 3.74], [-1.616, 7.828, 4.634], [-1.623, 5.852, 4.711], [1.617, 2.62, 4.651], [-4.855, 5.87, 4.688], [1.624, 7.834, 4.634], [1.612, 5.854, 4.676], [-1.626, 2.628, 4.652], [4.868, 5.873, 4.657], [4.926, 5.186, 6.466], [1.579, 5.192, 6.506], [-4.85, 5.214, 6.519], [-1.629, 5.225, 6.566], [1.624, 8.468, 6.516], [-1.66, 3.246, 6.552], [-1.593, 8.434, 6.553], [1.61, 3.205, 6.589], [3.268, 5.867, 7.287], [-3.211, 7.805, 7.411], [0.054, 7.752, 7.413], [-0.069, 2.586, 7.429], [3.203, 7.851, 7.481], [0.016, 0.606, 7.503], [0.002, 5.778, 7.54], [-3.266, 5.831, 7.554], [3.335, 5.386, 9.089], [0.018, 10.321, 9.304], [0.095, 8.374, 9.29], [-3.288, 5.007, 9.34], [-0.102, 3.138, 9.381], [0.045, 5.138, 9.433], [-3.358, 3.049, 9.44], [3.293, 3.275, 9.425], [1.607, 2.409, 9.74], [-1.505, 7.645, 10.008], [1.765, 5.629, 10.238], [-1.676, 5.736, 10.258], [4.92, 5.687, 10.354], [-4.82, 5.838, 10.43], [-1.717, 2.595, 10.48], [1.52, 7.596, 10.619], [3.291, 4.532, 11.587], [0.171, 0.819, 12.204], [-1.577, 8.041, 12.21], [-2.672, 5.954, 12.249], [0.091, 7.935, 12.64], [-2.299, 2.652, 12.811], [1.85, 1.854, 13.39], [0.299, 9.412, 13.405], [2.623, 4.606, 13.731], [2.605, 6.3, 13.861], [0.615, 3.599, 14.439], [-1.855, 8.99, 14.646], [0.32, 6.602, 14.753], [-4.288, 3.746, 14.807], [-1.822, 1.66, 14.993], [-3.962, 6.618, 14.926], [0.238, 0.754, 16.887], [-1.86, 5.932, 16.753], [2.455, 5.987, 16.873], [0.226, 8.099, 16.818], [-1.889, 2.972, 16.966], [2.43, 2.922, 16.809], [0.255, 6.708, 18.819], [4.586, 6.737, 18.88], [-4.057, 6.753, 18.801], [0.291, 3.685, 18.85], [-1.907, 8.88, 18.846], [-4.067, 3.689, 18.853], [0.281, 0.705, 20.806], [-1.91, 5.975, 20.84], [2.39, 5.946, 20.826], [0.286, 8.125, 20.811], [-1.852, 2.95, 20.817], [2.387, 2.905, 20.898]]}, "structure_relaxed_in_r2scan": {"lattice_angstrom": [[6.478, 5.226, 0.0], [-6.478, 5.226, 0.0], [-0.146, -4.13, 35.606]], "species": ["Si", "Si", "Si", "Ca", "Ca", "Ca", "O", "Ca", "Si", "Zn", "Zn", "O", "O", "Ca", "O", "O", "O", "O", "Zn", "O", "O", "Ca", "Zn", "Zn", "O", "Zn", "Zn", "O", "O", "Zn", "Zn", "O", "O", "O", "O", "O", "Zn", "Zn", "Zn", "Zn", "Zn", "O", "Zn", "O", "Zn", "O", "Zn", "O", "Zn", "O", "Zn", "O", "Zn", "O", "Zn", "O", "Zn", "O", "Zn", "O", "Zn", "O", "Zn", "O", "Zn", "O", "Zn", "O", "Zn", "O", "Zn", "O", "Zn", "O", "Zn", "O", "Zn", "O", "Zn", "O", "Zn", "O", "Zn", "O", "Zn", "O", "Zn", "O", "Zn", "O", "Zn", "O", "Zn", "O", "Zn", "O", "Zn", "O", "Zn", "O", "Zn", "O", "Zn", "O", "Zn", "Zn", "Zn", "Zn", "O", "O", "O", "O", "O", "Zn", "Zn", "Zn", "Zn", "O", "O", "O", "Zn", "Zn", "O", "Zn", "O", "Zn", "O", "O", "Zn", "Zn", "O", "O", "O", "O", "Zn", "Zn", "Ca", "Ca", "O", "Ca", "Si", "Zn", "O", "O", "O", "Si", "Ca", "Ca", "Si", "Ca", "Si", "Si", "Ca", "Ca", "Ca", "Si", "Si", "Si", "Si", "Si", "Si", "Ca", "Ca", "Ca", "Ca", "Ca", "Ca", "Si", "Si", "Si"], "cartesian_positions_angstrom": [[-1.765, 5.541, -12.99], [2.573, 5.482, -12.916], [0.351, 0.36, -12.854], [2.692, 2.559, -12.698], [-1.66, 2.644, -12.698], [0.402, 7.746, -12.472], [0.232, 3.262, -11.088], [-3.886, 4.616, -10.904], [0.592, 1.696, -10.814], [1.346, 5.124, -10.768], [-1.465, 6.178, -10.746], [-2.512, 2.692, -10.741], [-4.281, 6.951, -10.632], [4.58, 5.167, -10.642], [1.22, 8.215, -10.449], [-1.707, 8.16, -10.343], [-0.143, 0.994, -9.521], [0.013, 5.74, -9.409], [2.668, 7.325, -9.448], [2.822, 5.4, -9.349], [-2.66, 5.48, -9.249], [-1.166, 3.596, -9.274], [-0.125, 7.809, -9.191], [-3.164, 7.494, -9.145], [-3.217, 3.085, -7.658], [0.006, 0.112, -7.62], [3.187, 5.098, -7.471], [3.222, 3.108, -7.442], [-0.01, 8.555, -7.441], [-3.192, 5.11, -7.417], [0.077, 5.297, -7.4], [-0.056, 3.319, -7.341], [4.844, 5.794, -6.624], [-4.846, 5.811, -6.625], [-1.593, 5.856, -6.502], [1.667, 5.9, -6.497], [1.657, 7.879, -6.545], [1.542, 2.584, -6.535], [-1.606, 7.829, -6.474], [-1.653, 2.538, -6.491], [1.621, 5.217, -4.639], [1.622, 3.237, -4.676], [-1.614, 5.214, -4.64], [-1.636, 3.233, -4.672], [4.86, 5.243, -4.685], [-1.618, 8.496, -4.652], [-4.862, 5.246, -4.682], [1.625, 8.493, -4.692], [0.0, 2.62, -3.74], [0.0, 0.64, -3.74], [-3.239, 2.62, -3.74], [3.239, 5.866, -3.74], [3.239, 2.62, -3.74], [-3.239, 5.866, -3.74], [0.0, 7.846, -3.74], [0.0, 5.866, -3.74], [3.239, 5.233, -1.87], [3.239, 3.253, -1.87], [0.0, 5.233, -1.87], [0.0, 3.253, -1.87], [0.0, 0.008, -1.87], [0.0, 8.479, -1.87], [-3.239, 5.233, -1.87], [-3.239, 3.253, -1.87], [1.619, 2.62, -0.935], [-4.858, 5.866, -0.935], [-1.619, 2.62, -0.935], [4.858, 5.866, -0.935], [-1.619, 7.846, -0.935], [-1.619, 5.866, -0.935], [1.619, 7.846, -0.935], [1.619, 5.866, -0.935], [4.858, 5.233, 0.935], [-1.619, 8.479, 0.935], [1.619, 5.233, 0.935], [1.619, 3.253, 0.935], [-4.858, 5.233, 0.935], [1.619, 8.479, 0.935], [-1.619, 5.233, 0.935], [-1.619, 3.253, 0.935], [3.239, 2.62, 1.87], [-3.239, 5.866, 1.87], [0.0, 2.62, 1.87], [0.0, 0.64, 1.87], [0.0, 7.846, 1.87], [0.0, 5.866, 1.87], [-3.239, 2.62, 1.87], [3.239, 5.866, 1.87], [0.0, 0.008, 3.74], [0.0, 8.479, 3.74], [3.239, 5.233, 3.74], [3.239, 3.253, 3.74], [-3.239, 5.233, 3.74], [-3.239, 3.253, 3.74], [0.0, 5.233, 3.74], [0.0, 3.253, 3.74], [-1.617, 7.828, 4.649], [-1.623, 5.852, 4.706], [1.618, 2.622, 4.667], [-4.855, 5.87, 4.682], [1.624, 7.835, 4.649], [1.612, 5.854, 4.672], [-1.627, 2.628, 4.664], [4.869, 5.873, 4.653], [4.929, 5.188, 6.474], [1.58, 5.191, 6.515], [-4.846, 5.223, 6.527], [-1.627, 5.233, 6.575], [1.627, 8.475, 6.52], [-1.662, 3.255, 6.55], [-1.59, 8.435, 6.556], [1.617, 3.206, 6.593], [3.269, 5.876, 7.29], [-3.201, 7.813, 7.441], [0.06, 7.759, 7.438], [-0.075, 2.594, 7.441], [3.205, 7.858, 7.501], [0.019, 0.612, 7.504], [0.005, 5.786, 7.54], [-3.263, 5.834, 7.562], [3.35, 5.399, 9.096], [0.031, 10.324, 9.318], [0.108, 8.378, 9.304], [-3.274, 5.009, 9.367], [-0.092, 3.15, 9.375], [0.039, 5.148, 9.455], [-3.342, 3.052, 9.451], [3.295, 3.278, 9.446], [1.608, 2.406, 9.75], [-1.489, 7.669, 10.052], [1.772, 5.637, 10.24], [-1.675, 5.762, 10.272], [4.926, 5.686, 10.355], [-4.815, 5.842, 10.448], [-1.694, 2.597, 10.518], [1.539, 7.59, 10.644], [3.284, 4.551, 11.589], [0.163, 0.804, 12.227], [-1.585, 8.058, 12.223], [-2.691, 5.965, 12.288], [0.082, 7.953, 12.647], [-2.332, 2.718, 12.838], [1.849, 1.849, 13.413], [0.297, 9.412, 13.43], [2.591, 4.62, 13.692], [2.632, 6.296, 13.91], [0.571, 3.594, 14.386], [-1.886, 8.972, 14.645], [0.319, 6.593, 14.744], [-4.3, 3.766, 14.817], [-1.825, 1.621, 15.001], [-3.965, 6.616, 14.946], [0.239, 0.742, 16.871], [-1.87, 5.918, 16.723], [2.452, 5.966, 16.879], [0.21, 8.061, 16.806], [-1.903, 2.971, 16.948], [2.412, 2.946, 16.807], [0.244, 6.703, 18.824], [4.584, 6.749, 18.868], [-4.088, 6.752, 18.788], [0.269, 3.676, 18.825], [-1.918, 8.863, 18.809], [-4.07, 3.673, 18.814], [0.279, 0.706, 20.812], [-1.931, 5.963, 20.831], [2.404, 5.945, 20.824], [0.28, 8.108, 20.792], [-1.885, 2.932, 20.805], [2.383, 2.902, 20.855]]}}], "notes_on_the_results": {"notes": ["in cells 1 and 2 one or more of the contact's atoms have at least four O neighbours, as in their oxide, which the mixed layer's thickness can miss; the barrier is that of this reacted interface", "in cell 2 the two interfaces together hold much more O than the semiconductor's formula gives, as the search could add and remove atoms; a real contact with less O to draw on could have another barrier", "at electron barriers under 0.37 eV the Fermi level is inside r²SCAN's own conduction band, whose electrons may hold the barrier up", "in all of its cells the two crystals have mixed, so the interface isn't abrupt: the barrier there is that of the mixed layer found, and not of the contact's own crystal and face, and the interface energy includes the heat of that reaction, as far as this thin cell and short search let it go", "the search could add or remove atoms at the chemical potentials given, as if from a reservoir, and the interface energy includes what that gained; had the two crystals been their only source, with pure elements left over, the same cells would give −0.83 J/m², or less if those elements reacted in turn"]}, "run_times": ["structure search with the learned potential PET-MAD, 2 runs (170 to 179 atoms): 539 to 857 s each on 16 vCPUs (AMD EPYC, Intel Xeon).", "r²SCAN relaxation in our DFT code, 2 runs (170 to 179 atoms): 133 to 151 s each on 16 vCPUs (AMD EPYC).", "r²SCAN single point in our DFT code (179 atoms): 531 s on 16 vCPUs (AMD EPYC).", "r²SCAN single point in our DFT code (170 atoms): 190 s on 16 vCPUs (AMD EPYC)."]}